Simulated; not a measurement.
{"formula": "LuCuO2", "space_group": "P6_3/mmc", "property": "a calculation that gave no result", "of": {"calculation": "band gap's change with temperature"}, "method": {"name": "the non-adiabatic theory of Allen, Heine and Cardona, with r²SCAN's electrons and harmonic phonons from displaced atoms in a supercell", "program": "VASP 6.6.1, and our DFT code for the ground state and the response to a field"}, "notes": ["The remaining notes are on the crystal's structure and ground state.", "r²SCAN binds monovalent Cu in oxides too weakly against divalent Cu and the metal, by about 0.1 eV for each Cu atom in our test against measurement. So it makes Cu₂O unstable against CuO and Cu, though the real one is stable.", "r²SCAN puts Cu's and Ag's filled d levels too high, so such a compound's gap is typically 0.8 to 1.5 eV too narrow, and can close."], "structure": {"cell": {"a": 3.427, "c": 11.379}, "sites": [["Lu", "2a", 0, 0, 0], ["Cu", "2c", "1/3", "2/3", 0.25], ["O", "4f", "1/3", "2/3", 0.0905]], "relaxed_in": "r²SCAN", "starting_structure": "a calculated one from the Alexandria database"}, "ground_state": {"method": "r²SCAN", "program": "our DFT code", "energy_above_hull_meV_per_atom": 31, "magnetic_order": "none"}, "notes_on_the_results": {"notes": ["In VASP's runs for the vibrations, its electrons didn't reach self-consistency within our tolerance and number of steps.", "The remaining notes are on the crystal's structure and ground state.", "An estimate puts this formula's other structure higher. It rests on a stored DFT result in VASP's r²SCAN, shifted by a fit to the scale of our DFT code's r²SCAN. Only the shift depends on a structure that a learned potential relaxed."]}, "run_times": {"this_calculation": ["Our DFT code, r²SCAN single point, 8 runs (8 atoms): from 8 s (192 k-points) to 11 s (484 k-points) on 4 vCPUs (AMD EPYC), summing to 79 s.", "Our DFT code, r²SCAN DFPT permittivity and Born charges with their ground state (8 atoms, 192 k-points, further k-points of its own for the field's response): 21 s on 4 vCPUs (AMD EPYC).", "The learned potential PET-MAD, relaxation, and quasi-harmonic phonons in supercells (8-atom unit cell): 2.9 min on 4 vCPUs (AMD EPYC).", "Our DFT code, r²SCAN single point with band energies, 7 runs (8 atoms, 98 k-points, bands at 46 k-points): 8 to 10 s each on 4 vCPUs (AMD EPYC), summing to 66 s.", "The learned potential PET-OMat, relaxation, and quasi-harmonic phonons in supercells (8-atom unit cell): 3.5 min on 4 vCPUs (AMD EPYC)."]}}